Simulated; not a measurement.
{"formula": "Al(C4O4)(OH)·3H2O", "space_group": "P-1", "property": "relaxed structure and formation energy", "method": {"name": "r²SCAN+rVV10", "program": "dft", "known_error": "On molecular and organic crystals with hydrogen in our tests, none with a Hubbard U, it put 14 formation energies 0.1 eV per atom below their measured enthalpies, and made volumes 5% too small, on average. Its competing phases and elements may have used any of our builds. Put on one zero, their energies agreed within 0.13 meV per atom in nine of ten, but about one magnetic run in fifty ended in another state."}, "notes": ["A learned potential took the relaxation's first steps, and DFT finished it. No distortion of lower symmetry was looked for, except any that an order of spins or orbitals brings, so the crystal may be unstable against one.", "The hull is built from a list of measured and predicted phases of these elements, in the same method. Most of those were relaxed by a learned potential and then loosely by DFT, which in a few left the potential's cell as it was.", "The formation energy leaves out zero-point energy, which matters with so much hydrogen.", "The cohesive energy is relative to free atoms, and not to free molecules.", "A label such as H1 counts that element's sites, in the structure's order.", "The formation energy is relative to fcc Al, H₂ molecules, graphite and O₂ molecules.", "Our list of phases has no other structure of this formula, so none was compared.", "In a crystal of molecules, the gap in r²SCAN+rVV10 was typically 35 to 45% narrower than by G₀W₀ in our tests."], "structure": {"cell": {"a": 7.164, "b": 7.255, "c": 8.034, "alpha": 96.39, "beta": 105.43, "gamma": 112.6}, "sites": [["Al", "2i", 0.1923, 0.1885, 0.1034], ["H", "2i", 0.1599, 0.9138, 0.8555], ["H", "2i", 0.2318, 0.4571, 0.3648], ["H", "2i", 0.2793, 0.8298, 0.0849], ["H", "2i", 0.2895, 0.5689, 0.2057], ["H", "2i", 0.4017, 0.644, 0.7438], ["H", "2i", 0.4576, 0.7242, 0.9558], ["H", "2i", 0.4905, 0.1121, 0.7775], ["C", "2i", 0.0712, 0.2532, 0.7547], ["C", "2i", 0.0792, 0.3287, 0.5951], ["C", "2i", 0.1212, 0.9307, 0.3482], ["C", "2i", 0.1223, 0.8546, 0.5101], ["O", "2i", 0.1104, 0.9267, 0.9572], ["O", "2i", 0.195, 0.3216, 0.9139], ["O", "2i", 0.2122, 0.4794, 0.5637], ["O", "2i", 0.2344, 0.0972, 0.3183], ["O", "2i", 0.2369, 0.9222, 0.6689], ["O", "2i", 0.2372, 0.4364, 0.2424], ["O", "2i", 0.3799, 0.773, 0.136], ["O", "2i", 0.4851, 0.2613, 0.1435]], "relaxed_in": "r²SCAN+rVV10", "before_relaxation": {"source": "a calculated one from the Materials Cloud three-dimensional crystals database, as copied in the data set Massive Atomic Diversity", "space_group": "P-1", "cell": {"a": 7.336, "b": 7.37, "c": 7.983, "alpha": 94.81, "beta": 106.94, "gamma": 114.41}, "sites": [["Al", "2i", 0.1965, 0.1905, 0.1042], ["H", "2i", 0.1552, 0.9178, 0.8563], ["H", "2i", 0.2361, 0.4601, 0.3596], ["H", "2i", 0.271, 0.8271, 0.0735], ["H", "2i", 0.2946, 0.5719, 0.1933], ["H", "2i", 0.3971, 0.6365, 0.7337], ["H", "2i", 0.4519, 0.7294, 0.949], ["H", "2i", 0.4894, 0.1154, 0.7914], ["C", "2i", 0.0713, 0.2489, 0.7462], ["C", "2i", 0.0769, 0.3236, 0.5833], ["C", "2i", 0.1236, 0.9374, 0.3582], ["C", "2i", 0.1247, 0.8627, 0.5233], ["O", "2i", 0.1083, 0.9263, 0.9617], ["O", "2i", 0.1976, 0.3188, 0.9077], ["O", "2i", 0.2098, 0.4776, 0.5521], ["O", "2i", 0.2374, 0.1036, 0.3263], ["O", "2i", 0.2405, 0.9335, 0.6863], ["O", "2i", 0.25, 0.4401, 0.2381], ["O", "2i", 0.3737, 0.7695, 0.1195], ["O", "2i", 0.4876, 0.2645, 0.15]]}}, "values": {"formation_energy_eV_per_atom": -1.173, "energy_above_hull_meV_per_atom": 132, "cohesive_energy_eV_per_atom": 4.86, "band_gap_eV": 3.44, "gap_is_direct": true, "least_direct_gap_eV": 3.44, "density_g_per_cm3": 1.93, "volume_Å3_per_atom": 9.02, "magnetic_order": "none", "dimensions_of_bonding": 0, "is_polar": false, "nearest_neighbours_Å": {"H–O": 0.98, "C–O": 1.24, "Al–O": 1.87}, "neighbours": {"Al": "6 O at 1.87 to 1.91 Å [AlO₆ octahedron, angles 79 to 95°]", "H1, H2, H4, H5, H6 and H7": "1 O at 0.98 to 1.00 Å, facing 1 O at 1.60 to 1.73 Å (O–H···O 164 to 177°)", "H3": "1 O at 0.98 Å, facing 1 O at 1.78 Å (O–H···O 170°)", "C1, C2, C3 and C4": "1 O at 1.24 to 1.26 Å and 2 C at 1.45 to 1.48 Å", "O1": "1 H at 0.98 Å and 2 Al at 1.90 Å (Al–O–Al 101°)", "O2 and O4": "1 C at 1.26 Å and 1 Al at 1.89 to 1.91 Å (C–O–Al 129°)", "O3 and O5": "1 C at 1.24 to 1.25 Å", "O6 and O8": "2 H at 0.99 to 1.00 Å (110 to 112° apart) and 1 Al at 1.87 to 1.88 Å", "O7": "2 H at 0.98 and 0.99 Å (107° apart)"}, "shortest_distances_of_other_pairs_Å": {"Al–Al": 2.93}, "lowest_mixture_of_other_formulas": [{"formula": "Al(OH)3", "space_group": "P2_12_12_1", "share_of_atoms": 0.35, "formation_energy_eV_per_atom": -1.926, "structure_is_from": "the Materials Project"}, {"formula": "H2O", "space_group": "R-3", "share_of_atoms": 0.3, "formation_energy_eV_per_atom": -1.067, "structure_is_from": "the Materials Project"}, {"formula": "CO2", "space_group": "Pa-3", "share_of_atoms": 0.225, "formation_energy_eV_per_atom": -1.384, "structure_is_from": "the Materials Project"}, {"formula": "C", "share_of_atoms": 0.125}], "energy_above_that_mixture_meV_per_atom": 132}, "notes_on_the_results": {"notes": ["Through its 6 O, Al shares an edge with 1 Al. That count leaves out C.", "The strongest bonds, judged by their lengths, form separate Al₂H₁₀C₈O₁₄ and H₂O groups, and the shortest contact between those is H–O at 1.60 Å. Between atoms other than H it is O–O at 2.60 Å.", "The Al(OH)₃ in the mixture lies 12 meV per atom below a measured form, which is in space group P2_1/c (COD 1200016).", "No moments survive from a start with parallel spins.", "The band gap is direct, at a point near k = (−0.32, 0.1, 0.46). The conduction bands are as low at the zone-boundary point k = (0.5, 0, −0.5), to within 0.01 eV. Here k is in the reciprocal axes of the conventional cell."]}, "run_times": {"relaxation_and_ground_state": ["The learned potential PET-MAD, first guess at the structure, which DFT may not use (40 atoms): 42 s on 4 vCPUs (Intel Xeon).", "r²SCAN+rVV10 single point (40 atoms, 3×3×3 k-mesh, spin-polarised): 10 s on 16 vCPUs (AMD EPYC).", "r²SCAN+rVV10 relaxation, 2 runs (40 atoms): 15 s (3×3×3 k-mesh, 10 steps) and 20 s (120 k-points, 2 steps) on 16 vCPUs (AMD EPYC).", "r²SCAN+rVV10 single point with band energies, 3 runs (40 atoms, 36 k-points): from 10 s (bands at 15 k-points) to 15 s (bands at 144 k-points) on 16 vCPUs (AMD EPYC), summing to 38 s.", "Together these used 25 vCPU-minutes."]}}